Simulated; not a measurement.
{"formula": "PbO", "space_group": "Pbcm", "property": "lattice thermal conductivity", "of": {"temperature_K": 600}, "method": {"name": "the phonons' Boltzmann equation with three-phonon, four-phonon and isotope scattering, and wave-like tunnelling between branches, on forces from r²SCAN+rVV10", "program": "The DFT code, phono3py 4.13 and FourPhonon 1.3, with our own scripts for the force constants", "known_error": "In our tests near 300 K, some in PBEsol, crystals that were too anharmonic for this method or had imaginary modes came out at 0.3 to 4 times the measured value."}, "notes": ["Wavevectors q are in the reciprocal axes of the conventional cell.", "The vibrations are calculated without spin–orbit coupling, which can shift them with such heavy atoms.", "The remaining notes are on the crystal's structure and ground state.", "The gap in r²SCAN+rVV10 is typically 20 to 30% too narrow, by our tests.", "With spin–orbit coupling a gap in r²SCAN+rVV10 is usually too narrow, so it needn't be nearer the real one than the gap without."], "caution": "Some of these results are doubtful; see the notes after them.", "values": {"conductivity_W_per_m_K": null}, "structure": {"cell": {"a": 5.93, "b": 5.509, "c": 4.706}, "sites": [["Pb", "4d", 0.2298, 0.0109, 0.25], ["O", "4d", 0.1329, 0.407, 0.25]], "relaxed_in": "r²SCAN+rVV10", "starting_structure": "a measured one from the Crystallography Open Database"}, "ground_state": {"method": "r²SCAN+rVV10", "program": "dft", "energy_above_hull_meV_per_atom": 0, "magnetic_order": "none"}, "notes_on_the_results": {"notes": ["The conductivity isn't settled, since at 600 K the calculated widths of its phonons are on average 9.0% of their frequencies, and we trust this perturbation theory only up to 8%. The fitted force constants give no imaginary phonon.", "The solution itself came to 1.97 W/(m K), as a mean over directions. That and the figures below may be far off, and count as no values. In our tests, crystals that were too anharmonic mostly came out at 0.4 to 0.9 times their measured conductivities, but CuI at 4 times. The force constants were fitted to the forces in 140 randomly displaced supercells, with Born charges found by perturbation theory with r²SCAN.", "By direction, the solution came to 0.80 W/(m K) along a, 1.73 along b and 3.39 along c. The lowest isn't settled, since much of it is tunnelling between modes, which this method overestimates across weakly bound layers or chains.", "The heat capacity is 2.09 MJ/(m³ K). In displacements as large as classical thermal motion's, the cubic forces are 26% of the harmonic ones. The strongest bonds set that figure, which says little of a loosely held atom. Over all the modes, most of which carry little heat, the phonons' widths are on average 9.0% of their frequencies. Four-phonon collisions make 18% of the scattering of those that carry the heat.", "Half of the heat is carried by phonons below 34 cm⁻¹, and nine tenths below 291, in a spectrum that reaches 533. Half is carried by free paths of over 8.4 nm, in modes that hold 2.7% of the heat capacity. Half is carried by phonons that are faster than 1.6 km/s, and half by those that live longer than 5.4 ps. These medians follow whichever modes still carry the heat, so more scattering can raise them.", "By frequency, in steps of 50 cm⁻¹ from zero, the shares of the heat are 62, 15, 5, 3, 3, 3, 4 and 1%, with 5% above 400. By branch, counted from the lowest at each wavevector, the first 6 carry 26, 21, 17, 2, 2 and 2%, and the other 18 together 28%.", "These are the 8 modes with the largest shares of the heat on this mesh of 1,287 wavevectors, each with its number of equivalent wavevectors, its frequency, speed and lifetime, and their joint share: branch 1 at q = (1/9, 0, 1/13), ×4, 13 cm⁻¹, 1.9 km/s, 71 ps, 2.1%; branch 3 at q = (1/9, 1/11, 0), ×4, 14 cm⁻¹, 1.6 km/s, 67 ps, 1.5%; branch 2 at q = (0, 0, 1/13), ×2, 11 cm⁻¹, 2.1 km/s, 78 ps, 1.5%; branch 2 at q = (1/9, 1/11, 1/13), ×8, 14 cm⁻¹, 1.5 km/s, 41 ps, 1.4%; branch 3 at q = (0, 1/11, 0), ×2, 12 cm⁻¹, 2.2 km/s, 63 ps, 1.4%; branch 1 at q = (1/9, 0, 0), ×2, 5 cm⁻¹, 0.76 km/s, 440 ps, 1.4%; branch 2 at q = (1/9, 1/11, 0), ×4, 13 cm⁻¹, 1.8 km/s, 41 ps, 1.1%; branch 3 at q = (1/9, 0, 0), ×2, 12 cm⁻¹, 1.9 km/s, 55 ps, 1.1%. The modes nearest Γ also stand for the longer waves that the mesh misses, so their shares, and those of the lowest frequencies, depend on the mesh. The four-phonon rates are sampled at random, so the lifetime and share of a mode that is scattered mostly that way can be far off.", "It would be 20% higher without four-phonon scattering, the same with one isotope of each element, and 1% lower by relaxation times, which treat every collision as resisting the flow. Tunnelling between modes gives 16% of it, or 0.32 W/(m K), which is left out of the shares of the heat above. Tunnelling isn't calculated again for any figure in grains, with one isotope or without four-phonon scattering. Our own correction for the longest sound waves, which phono3py's mesh samples poorly, gives 6% of the conductivity. In grains of 100 nm, whose walls scatter every phonon, it is 1.67 W/(m K), or 85% as much.", "At 600 K its phonons are strongly damped. Heat then also shifts their frequencies, which is left out, and can change the value by a third or more.", "In its harmonic spectrum, by frozen waves, a mode at Γ or on the zone's boundary is too soft, beside the calculation's noise, to be sure of its frequency or that it's real."]}, "run_times": {"this_property": ["Drawing of randomly displaced supercells: 1 s on 4 vCPUs (AMD EPYC).", "r²SCAN+rVV10 single point, 48 runs: from 5 s (40 atoms, 6 k-points) to 13 s (40 atoms, 12 k-points) on 16 vCPUs (AMD EPYC), summing to 6.2 min.", "r²SCAN+rVV10 single point, 96 runs: from 6 s (24 atoms, 6 k-points) to 21 s (32 atoms, 2×2×2 k-mesh) on 4 vCPUs (AMD EPYC), summing to 22 min.", "r²SCAN DFPT permittivity and Born charges with their ground state (8 atoms, 96 k-points, further k-points of its own for the field's response): 9 s on 16 vCPUs (AMD EPYC).", "phono3py and FourPhonon, phonon Boltzmann transport with three-phonon scattering and randomly sampled four-phonon processes, after a fit of force constants to given forces (8 atoms, 1,287 three-phonon q-points): 3.8 min on 16 vCPUs (AMD EPYC).", "Together these used 4.2 vCPU-hours."]}}